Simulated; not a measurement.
{"formula": "Nd2RhSi3", "space_group": "P6/mmm", "property": "Raman spectrum", "method": {"name": "harmonic modes at Γ, from force constants by perturbation theory in r²SCAN", "program": "Our DFT code, with our own scripts for the modes and their symmetries", "known_error": "In our tests on 8 metals, half of 23 measured Raman lines were met within 2.1%, but three were 13 to 15% off."}, "notes": ["Only a few kinds of bond are examined in naming a mode's motion, so it may also stretch others.", "The lines' areas aren't calculated.", "The k-points can move a metal's low modes far: in our tests a denser mesh raised one by half in one metal, and made a large imaginary one real in another.", "Our tests of these vibrations against measurement had no crystal with a partly filled 4f shell in the core.", "The remaining notes are on the crystal's structure and ground state.", "Nd is calculated as trivalent, with its 4f electrons held in the core, so their moment and levels are left out. Its PAW file is pslibrary's, regenerated with an added f projector that was set by agreement with VASP."], "caution": "Some of these results are doubtful; see the notes after them.", "structure": {"cell": {"a": 8.221, "c": 4.237}, "sites": [["Nd", "1a", 0, 0, 0], ["Nd", "3f", 0.5, 0, 0], ["Rh", "2d", "1/3", "2/3", 0.5], ["Si", "6m", 0.1673, 0.3346, 0.5]], "relaxed_in": "r²SCAN", "starting_structure": "a calculated one from the Materials Project"}, "values": {"lines_allowed_by_symmetry": 5, "strongest_line_cm-1": null, "strongest_line_percent_of_area": null, "strongest_line_efficiency_1e-9_per_cm_per_sr": null, "total_efficiency_1e-9_per_cm_per_sr": null, "lines": [{"frequency_cm-1": 132, "symmetry": "E2g", "kinetic_energy_and_motion": "Rh 80%, Si 20%"}, {"frequency_cm-1": 200, "symmetry": "E1g", "kinetic_energy_and_motion": "Si 100%"}, {"frequency_cm-1": 303, "symmetry": "E2g", "kinetic_energy_and_motion": "Si 82%, Rh 18%; stretches Rh–Si"}, {"frequency_cm-1": 384, "symmetry": "A1g", "kinetic_energy_and_motion": "Si 100%; stretches Rh–Si and Si–Si"}, {"frequency_cm-1": 414, "symmetry": "E2g", "kinetic_energy_and_motion": "Si 99%; stretches Si–Si"}], "optical_modes_by_where_symmetry_allows_them": {"Raman": "A1g + E1g + 3E2g", "infrared": "3A2u + 5E1u", "neither Raman nor infrared": "A2g + 2B1g + 2B1u + 2B2u + 2E2u"}}, "ground_state": {"method": "r²SCAN", "program": "our DFT code", "energy_above_hull_meV_per_atom": 0, "magnetic_order_without_4f_moments": "none"}, "notes_on_the_results": {"notes": ["In r²SCAN the crystal has no gap, so any laser would be in resonance.", "A separate calculation of its harmonic spectrum, by frozen waves, found no imaginary mode at its own wavevectors.", "The remaining notes are on the crystal's structure and ground state.", "The crystal's relaxation began in space group P6_3/mmc with 24 atoms in the primitive cell, and ended within 0.03 Å of the higher symmetry of space group P6/mmm."]}, "run_times": {"this_property": ["Our DFT code, r²SCAN DFPT Γ-point phonons with their ground state (12 atoms, 432 k-points): 9.7 min on 16 vCPUs (Intel Xeon)."]}}